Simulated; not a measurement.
{"formula": "In4(P2S6)3", "space_group": "P2_1/c", "property": "relaxed structure and ground state", "method": {"name": "PBEsol", "program": "VASP 6.6.1", "in_general": "The crystal is relaxed with density functional theory in VASP, a plane-wave PAW code, using PBEsol, a GGA functional, with spin. DFT starts from a learned potential's guess (PET-MAD or PET-OMat) where that lies near the starting structure, and from the starting structure too where the guess goes far. A few collinear magnetic orders are tried wherever a moment survives, and the relaxation keeps the starting symmetry unless such an order lowers it. All this is at 0 K, for perfectly ordered crystals, without zero-point energy, spin–orbit coupling, a Hubbard U or long-range dispersion forces. VASP gives the energies, forces and stresses, and our own optimiser moves the atoms and the cell, with the stress corrected for the finite cutoff."}, "notes": ["Its formula, as written here, counts as 2 formula units."], "structure": {"cell": {"a": 6.961, "b": 10.5, "c": 18.174, "beta": 106.82}, "sites": [["In", "4e", -0.0001, 0.1486, 0.3241], ["In", "4e", 0.0028, 0.1788, 0.0107], ["P", "4e", 0.1659, 0.0091, 0.853], ["P", "4e", 0.1683, 0.5135, 0.6854], ["P", "4e", 0.1673, 0.0036, 0.5156], ["S", "4e", 0.2433, 0.5061, 0.5828], ["S", "4e", 0.2445, 0.5111, 0.9175], ["S", "4e", 0.242, 0.1755, 0.9156], ["S", "4e", 0.2504, 0.0198, 0.7561], ["S", "4e", 0.2467, 0.6586, 0.0817], ["S", "4e", 0.2535, 0.6533, 0.4128], ["S", "4e", 0.2543, 0.6747, 0.7457], ["S", "4e", 0.255, 0.1497, 0.244], ["S", "4e", 0.2551, 0.1557, 0.5857]], "relaxed_in": "PBEsol", "starting_structure": "a measured one from the Crystallography Open Database", "before_relaxation": {"space_group": "P2_1/c", "cell": {"a": 6.842, "b": 10.528, "c": 18.266, "beta": 107.67}, "sites": [["In", "4e", 0.0017, 0.1505, 0.3237], ["In", "4e", 0.0024, 0.1801, 0.012], ["P", "4e", 0.1702, 0.008, 0.8538], ["P", "4e", 0.1697, 0.5129, 0.6851], ["P", "4e", 0.1706, 0.0023, 0.5161], ["S", "4e", 0.2454, 0.5045, 0.5837], ["S", "4e", 0.2462, 0.5104, 0.918], ["S", "4e", 0.2476, 0.1735, 0.9162], ["S", "4e", 0.2523, 0.0173, 0.7567], ["S", "4e", 0.2518, 0.6574, 0.0814], ["S", "4e", 0.259, 0.6532, 0.4138], ["S", "4e", 0.2588, 0.674, 0.7457], ["S", "4e", 0.261, 0.149, 0.2445], ["S", "4e", 0.2622, 0.155, 0.5847]]}}, "values": {"volume_Å3_per_atom": 22.7, "density_g_per_cm3": 3.19, "formation_energy_eV_per_atom": -0.39, "band_gap_eV": 1.51, "least_direct_gap_eV": 1.56, "magnetic_order": "none"}, "measured": ["Measured at an unlisted temperature: a = 6.842 Å, b = 10.528 Å, c = 18.266 Å and β = 107.67° (Diehl and Carpentier, Acta Crystallographica B 34, 1097, 1978; COD 2106499). The relaxed volume is 1.4% larger. In the measured cell, the relaxed fractional coordinates put every atom within 0.06 Å of its measured place."], "notes_on_the_results": {"notes": ["Relaxed In₄(P₂S₆)₃ (its formula unit is taken as In₂P₃S₉): space group P2_1/c, 56 atoms in the primitive cell, 22.70 Å³ per atom, 3.19 g/cm³", "Neighbours: In1 and In2 have 6 S at 2.56 to 2.76 Å [InS₆ octahedron, angles 80 to 105°]. P1, P2 and P3 have 3 S at 2.01 to 2.08 Å and 1 P at 2.23 Å. S1, S3 and S5 have 1 P at 2.06 to 2.08 Å and 2 In at 2.65 to 2.76 Å. S2, S4, S6, S7, S8 and S9 have 1 P at 2.01 to 2.02 Å and 1 In at 2.56 to 2.63 Å (P–S–In 98 to 106°). The shortest In–In distance is 3.77 Å.", "The strongest bonds, judged by their lengths, form layers, and the shortest contact between those is S–S at 3.82 Å.", "Formation energy: −0.390 eV per atom, from tetragonal In (space group I4/mmm), black P (space group Cmce; measured enthalpies usually start from red P or else from white P, which lies higher) and orthorhombic S₈ (space group Fddd).", "Magnetism: no moments survive from a start with parallel spins.", "Band gap (PBEsol): 1.51 eV, indirect, from the zone-boundary point k = (0.5, 0, 0) to Γ. The least direct gap is 1.56 eV, at Γ. Here k is in the reciprocal axes of the conventional cell."]}, "run_times": {"this_calculation": ["The learned potential PET-MAD, first guess at the structure, which DFT may not use (56 atoms): 12 s on 4 vCPUs (Intel Xeon).", "VASP, PBEsol single point (56 atoms, 4 k-points, spin-polarised, light settings): 4.9 min on 32 vCPUs (Intel Xeon).", "The learned potential PET-OMat, finite-difference Hessian to precondition DFT's relaxation, 2 runs (56 atoms): 23 to 29 s each on 4 vCPUs (AMD EPYC).", "VASP, PBEsol relaxation, 2 runs (56 atoms): 12 min (4 k-points, 5 steps) and 22 min (24 k-points, 3 steps) on 32 vCPUs (Intel Xeon).", "VASP, PBEsol single point with band energies (56 atoms, 12 k-points, bands at 44 k-points): 45 min on 32 vCPUs (Intel Xeon).", "Together these used 45 vCPU-hours."]}}